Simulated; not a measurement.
{"formula": "MnCuZnGa", "space_group": "Pmmm", "property": "plasma frequency and Fermi velocity", "method": {"name": "r²SCAN", "program": "The DFT code and BoltzTraP2 26.3.1", "known_error": "In our tests on 28 metals, its plasma frequencies missed the measured ones by 13% in the median and were mostly too high, most of all in the magnets Fe and FeSn, at 1.7 and 2.6 times the measured."}, "notes": ["BoltzTraP2 interpolated the bands from 778 irreducible k-points. The sums over the Fermi surface are at 300 K, without spin–orbit coupling. The plasma frequency is Drude's, unscreened. All electrons are taken to have one mean free path λ, which isn't calculated. Correlations that make electrons heavier are left out.", "These are the figures of the magnetic order that is given, and can change much with that order.", "The remaining notes are on the crystal's structure and ground state.", "r²SCAN can give a metal moments that are too large, or that the real one lacks, and can choose the wrong order."], "values": {"plasma_frequency_eV": 4.73, "rms_fermi_velocity_1e5_m_per_s": 6.67, "resistivity_times_mean_free_path_1e-16_ohm_m2": 15.5, "lowest_plasma_frequency_eV": 4.2, "highest_plasma_frequency_eV": 5.32, "resistivity_times_mean_free_path_along_best_axis_1e-16_ohm_m2": 12.7, "resistivity_times_mean_free_path_along_worst_axis_1e-16_ohm_m2": 18.4}, "structure": {"cell": {"a": 3.697, "b": 3.756, "c": 3.865}, "sites": [["Mn", "1a", 0, 0, 0], ["Cu", "1g", 0, 0.5, 0.5], ["Zn", "1d", 0.5, 0, 0.5], ["Ga", "1f", 0.5, 0.5, 0]], "relaxed_in": "r²SCAN", "starting_structure": "a calculated one from the Alexandria database"}, "ground_state": {"method": "r²SCAN", "program": "dft", "energy_above_hull_meV_per_atom": 32, "magnetic_order": "antiferromagnetic"}, "notes_on_the_results": {"notes": ["The plasma frequency is 5.32 eV along c, 4.60 along a and 4.20 along b, with a root mean square of 4.73. On their own k-mesh, these sums have 0.26 states per eV and atom at the Fermi level.", "The resistivity times λ is 12.7 × 10⁻¹⁶ Ω m² along c, 16.6 along a and 18.4 along b, with a harmonic mean of 15.5."]}, "run_times": {"this_property": ["r²SCAN single point with band energies, 5 runs (8 atoms, 800 k-points, spin-polarised): from 21 s (bands at 317 k-points) to 26 s (bands at 320 k-points) on 16 vCPUs (AMD EPYC), summing to 2.0 min.", "BoltzTraP2, band interpolation and Boltzmann transport, 3 runs (8 atoms, 10 bands): from 9 s (124 irreducible k-points) to 13 s (778 irreducible k-points) on 4 vCPUs (AMD EPYC), summing to 32 s.", "Together these used 34 vCPU-minutes."]}}